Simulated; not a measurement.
{"title": "β-hydride elimination, on α-cristobalite SiO₂(101) with 4.9 single silanols per nm²: first V(NMe₂)₄ binds at O–H and loses NMe₂ as HNMe₂; and in this step the grafted group's NMe₂ gives a hydrogen to the central atom and leaves", "sort": "β-hydride elimination", "process": "Steps of this sort occur in a precursor's thermal decomposition, as in chemical vapour deposition. These molecules and this surface are one of many combinations that were calculated for comparison, and need not be a working process.", "equation": "O–V(NMe₂)₃* → O–VH(NMe₂)₂* + MeN=CH₂", "notation": "A star marks what is bound to the surface. The atoms before a grafted atom count the surface's hydrogens that its ligands have taken, and it may be bonded to more. NMe₂ is dimethylamido.", "surface": "α-cristobalite SiO₂(101) with 4.9 single silanols per nm², carrying the product of O–H* + V(NMe₂)₄ → O–V(NMe₂)₃* + HNMe₂. Its V atom is bonded to one O of the face's own", "molecules": ["V(NMe₂)₄, tetrakis(dimethylamido)vanadium"], "series": [{"series": "on α-cristobalite SiO₂(101) with 4.9 single silanols per nm²: first M(NMe₂)₄ binds at O–H and loses NMe₂ as HNMe₂; and in this step the grafted group's NMe₂ gives a hydrogen to the central atom and leaves", "what_changes": "the central atom M", "here": "V"}, {"series": "on α-cristobalite SiO₂(101) with 4.9 single silanols per nm²: first VL₄ binds at O–H and loses L as HL; and in this step the grafted group's L gives a hydrogen to the central atom and leaves", "what_changes": "the ligand L", "here": "NMe₂"}], "method": {"slab": "The slab was cut from the bulk crystal, with two sheets of tetrahedra. Its lowest layers are held at the bulk's places, and their cut bonds are capped with H. Its top was annealed with the learned potential PET-MAD-S 1.6, and r²SCAN+rVV10 then chose among several forms. The cell has r²SCAN+rVV10's own lattice constants. For this record DFT relaxed all but the 40 held atoms of the slab's 139 (VSi₃₂C₆H₃₃N₃O₆₄), in a periodic cell of 12.86 by 12.86 Å at 99° (1.63 nm²) that is 25 Å high.", "dft": "Plane-wave PAW DFT in our DFT code, with a cutoff of 540 eV (around which the plane waves fade out), the Γ point alone, Gaussian smearing of 0.01 eV and a dipole correction. Each gas is one molecule in a box, at the same cutoff. Structures were converged on r²SCAN+rVV10's own forces, to 0.03 eV/Å unless a doubt says otherwise, by our optimiser, in which a learned potential only chooses the next point. Each energy is then a single point with a search for lower electronic states, magnetic ones included. The values in HSE06-D3(BJ), rev-vdW-DF2, RPBE and ωB97M-V are such single points on r²SCAN+rVV10's structures, and not those methods' own minima or saddles. RPBE has no dispersion term, so can put a state that dispersion binds, as it does a large adsorbed molecule, far too high.", "search": "Paths were searched with the potential PET-MAD (PET-MAD-S 1.6, learned from r²SCAN without spin), with D3(BJ) added. From 6 choices of reacting atoms it relaxed 336 poses with the bonds half made, tried to climb from 66 of them to saddles, and drove the bonds from 30 other starts, and found 25 paths, repeats included. A second learned potential made 160 further searches for saddles. The path that is given began as the second potential's proposal. 9 of the lowest paths were then tried in DFT. The record gives one that runs downhill from the gas if there is one, and otherwise the lowest, preferring those without side reactions. Each saddle has a negative curvature in DFT, and was followed down on both sides. A lower path, or another reaction altogether, may exist.", "clusters": "A value “on a cluster” is the slab's in ωB97M-V, plus the named method's less ωB97M-V's on C2H11N3OV, which is cut from each structure around the reacting atoms, with H on its 5 cut bonds. A gas is its own cluster. Those runs are our DFT code's, all-electron and scalar-relativistic, with the functionals in x2c-TZVPPall with added diffuse functions, and with no counterpoise correction. CCSD(T) is on restricted Hartree–Fock orbitals, with a frozen core and frozen natural orbitals, in x2c-TZVPPall, and MP2 adds the step to x2c-QZVPPall with diffuse functions, without extrapolating. Whatever the cluster leaves out, such as most of a molecule's binding by dispersion, stays the hybrid's. As a test of the cut, the change from r²SCAN+rVV10 to ωB97M-V in the barrier differs by 0.04 eV between cluster and slab, or 2% of that value.", "zero_point_terms": "They are harmonic, from the vibrations of 13 atoms at and around the reacting bonds, with all the others held. Each is for r²SCAN+rVV10's own states, and needn't suit a method whose value is between others.", "warnings": "The optimiser's points go through the program's interface for dynamics, which can warn of a trajectory's energy whenever the search jumps to an unrelated structure. A real change of electronic state at a given structure shows against its single point, and is then listed as a doubt."}, "known_errors": ["This sort of step hasn't been checked against measurements. Where 17 of our saddles' energies from the gas were set against experiments, mostly for small molecules on silicon and metals, r²SCAN+rVV10 was off by 0.38 eV on average (70% of their mean size), and too low in 16. On the same structures the error was 0.30 eV (55%) in rev-vdW-DF2, 0.28 eV (51%) in RPBE.", "In 97 random steps of this kind, searched with one potential, a second search with twice the tries found a path more than 0.1 eV lower, or one with no barrier, in 16, where barriers averaged 0.9 eV. Three slower ones hadn't ended, and neither search can find a mechanism that wasn't among its routes.", "On our structures, mostly of non-metals, VASP's single points repeated 133 of r²SCAN+rVV10's barriers to 0.008 eV on average (1% of their mean size), and 159 reaction energies to 0.012 eV (1%). A finer k-mesh moved such values by under 0.01 eV on average (under 1%), and by 0.17 eV at most.", "Energies are electronic ones, extrapolated to no smearing, with no zero-point, thermal or entropy terms and no spin–orbit coupling. They hold for this slab and coverage, and the slab's size wasn't varied for this case."], "reacting_bonds": {"site_and_mechanism": "from a CH₃ bonded to one N", "bonds_to_form": ["V112–H119"], "bonds_to_break": ["C115–H119"], "bonds_free_to_break_or_stay": ["V112–N114"]}, "outcome": "One saddle was found on the path. The path's largest rise is from the surface before the step to the products apart.", "values": [{"quantity": "barrier", "definition": "The energy of the saddle less that of the surface before the step.", "eV": {"r²SCAN+rVV10": 2.22, "CCSD(T) on a cluster": 2.13, "HSE06-D3(BJ)": 2.36, "rev-vdW-DF2": 2.15, "RPBE": 2.44, "ωB97M-V": 2.14}, "agreement": "The slab's 4 methods with dispersion span 0.22 eV, or 10% of r²SCAN+rVV10's value.", "zero_point_term_to_add_eV": {"r²SCAN+rVV10": -0.13}}, {"quantity": "reverse barrier", "definition": "The energy of the saddle less that of the path's end.", "eV": {"r²SCAN+rVV10": 0.67, "CCSD(T) on a cluster": 0.75, "HSE06-D3(BJ)": 0.71, "rev-vdW-DF2": 0.67, "RPBE": 0.69, "ωB97M-V": 0.74}, "agreement": "The slab's 4 methods with dispersion span 0.07 eV, or 10% of r²SCAN+rVV10's value.", "zero_point_term_to_add_eV": {"r²SCAN+rVV10": -0.02}}, {"quantity": "largest rise", "definition": "Each method's own largest rise from one state to a later one, between the reactants and the products, among the states that it calculated. In r²SCAN+rVV10 it's from the surface before the step to the products apart.", "eV": {"r²SCAN+rVV10": 2.47, "CCSD(T) on a cluster": 2.39, "HSE06-D3(BJ)": 2.42, "rev-vdW-DF2": 2.29, "RPBE": 2.44, "ωB97M-V": 2.25}, "agreement": "The slab's 4 methods with dispersion span 0.22 eV, or 9% of r²SCAN+rVV10's value.", "zero_point_term_to_add_eV": {"r²SCAN+rVV10": -0.2}}, {"quantity": "reaction energy", "definition": "The energy of the products apart less that of the surface before the step. It's negative where the step releases energy. The surface after was relaxed from this path's end, and may not be in its lowest form.", "eV": {"r²SCAN+rVV10": 2.47, "CCSD(T) on a cluster": 2.39, "HSE06-D3(BJ)": 2.42, "rev-vdW-DF2": 2.29, "RPBE": 1.65, "ωB97M-V": 2.25}, "agreement": "The slab's 4 methods with dispersion agree on the sign, and span 0.22 eV, or 9% of r²SCAN+rVV10's value. RPBE, without dispersion, has the same sign as r²SCAN+rVV10.", "zero_point_term_to_add_eV": {"r²SCAN+rVV10": -0.2}}, {"quantity": "reaction energy to the lowest product found", "definition": "The same equation's energy, to the lowest product of a separate search over sites and conformers, which a learned potential proposed and DFT relaxed. No path to that product was calculated. This case's series take this value. Its route or site, before it relaxed: from a CH₃ bonded to one N. In it V112 is bonded to H126, O98, N114 and N132; H126 is bonded to V112.", "eV": {"r²SCAN+rVV10": 2.36, "HSE06-D3(BJ)": 2.32, "rev-vdW-DF2": 2.18, "RPBE": 1.45, "ωB97M-V": 2.24}, "agreement": "The slab's 4 methods with dispersion agree on the sign, and span 0.18 eV, or 8% of r²SCAN+rVV10's value. RPBE, without dispersion, has the same sign as r²SCAN+rVV10."}, {"quantity": "reaction energy before anything leaves", "definition": "The energy of the path's end less that of the surface before the step.", "eV": {"r²SCAN+rVV10": 1.55, "CCSD(T) on a cluster": 1.38, "HSE06-D3(BJ)": 1.65, "rev-vdW-DF2": 1.48, "RPBE": 1.75, "ωB97M-V": 1.4}, "agreement": "The slab's 4 methods with dispersion agree on the sign, and span 0.25 eV, or 16% of r²SCAN+rVV10's value. RPBE, without dispersion, has the same sign as r²SCAN+rVV10.", "zero_point_term_to_add_eV": {"r²SCAN+rVV10": -0.1}}, {"quantity": "desorption energy of what leaves", "definition": "The energy of the products apart less that of the path's end. It includes the surface's relaxation afterwards, and no barrier to it was searched for.", "eV": {"r²SCAN+rVV10": 0.91, "CCSD(T) on a cluster": 1.01, "HSE06-D3(BJ)": 0.78, "rev-vdW-DF2": 0.81, "RPBE": -0.1, "ωB97M-V": 0.85}, "agreement": "The slab's 4 methods with dispersion agree on the sign, and span 0.13 eV, or 14% of r²SCAN+rVV10's value. RPBE, without dispersion, has the opposite sign to r²SCAN+rVV10.", "zero_point_term_to_add_eV": {"r²SCAN+rVV10": -0.1}}], "rate_constants": {"about": "log₁₀ of rates in s⁻¹ over one saddle at one site, by harmonic transition-state theory. Each takes its method's energies, and r²SCAN+rVV10's quantum vibrations of the atoms that the zero-point terms cover, with those under 50 cm⁻¹ raised to that. The spread is that of the methods with dispersion. It isn't the whole error, since tunnelling, other paths, anharmonic motion and the other atoms' entropy are left out. None is given where a barrier is too low for the theory, or from a molecule that the method binds by under 3kT. They haven't been checked against measurements, and aren't rates of growth or etching.", "tables": [{"of": "From the surface before the step over the saddle. The products lie above this saddle, so the whole step can be far slower.", "rates": [{"celsius": 100, "log10_per_second": {"r²SCAN+rVV10": -15.8, "CCSD(T) on a cluster": -14.5, "HSE06-D3(BJ)": -17.7, "rev-vdW-DF2": -14.8, "RPBE": -18.7, "ωB97M-V": -14.6}, "spread_in_decades": 3.2}, {"celsius": 200, "log10_per_second": {"r²SCAN+rVV10": -9.8, "CCSD(T) on a cluster": -8.8, "HSE06-D3(BJ)": -11.2, "rev-vdW-DF2": -9.0, "RPBE": -12.1, "ωB97M-V": -8.9}, "spread_in_decades": 2.4}, {"celsius": 300, "log10_per_second": {"r²SCAN+rVV10": -5.8, "CCSD(T) on a cluster": -5.0, "HSE06-D3(BJ)": -7.1, "rev-vdW-DF2": -5.2, "RPBE": -7.7, "ωB97M-V": -5.1}, "spread_in_decades": 2.1}, {"celsius": 400, "log10_per_second": {"r²SCAN+rVV10": -3.1, "CCSD(T) on a cluster": -2.4, "HSE06-D3(BJ)": -4.1, "rev-vdW-DF2": -2.5, "RPBE": -4.7, "ωB97M-V": -2.4}, "spread_in_decades": 1.7}]}, {"of": "Backwards from the path's end over the saddle. The molecule can desorb instead, so this doesn't rank gases by how readily they react.", "rates": [{"celsius": 100, "log10_per_second": {"r²SCAN+rVV10": 3.8, "CCSD(T) on a cluster": 2.7, "HSE06-D3(BJ)": 3.2, "rev-vdW-DF2": 3.8, "RPBE": null, "ωB97M-V": 2.9}, "spread_in_decades": 1.1}, {"celsius": 200, "log10_per_second": {"r²SCAN+rVV10": 5.7, "CCSD(T) on a cluster": 4.8, "HSE06-D3(BJ)": 5.2, "rev-vdW-DF2": 5.7, "RPBE": null, "ωB97M-V": 4.9}, "spread_in_decades": 0.9}, {"celsius": 300, "log10_per_second": {"r²SCAN+rVV10": 6.9, "CCSD(T) on a cluster": 6.2, "HSE06-D3(BJ)": 6.5, "rev-vdW-DF2": 6.9, "RPBE": null, "ωB97M-V": 6.3}, "spread_in_decades": 0.7}, {"celsius": 400, "log10_per_second": {"r²SCAN+rVV10": 7.8, "CCSD(T) on a cluster": 7.2, "HSE06-D3(BJ)": 7.4, "rev-vdW-DF2": 7.8, "RPBE": null, "ωB97M-V": 7.2}, "spread_in_decades": 0.6}]}]}, "states": {"about": "All of these are r²SCAN+rVV10's, unless a key names another method. An atom's number is its place in the cell, and a bonded neighbour is any atom within about 1.3 times the sum of the covalent radii, which at a saddle can be a mere contact. Energies count from the surface before the step, with any arriving gas far away. An imaginary wavenumber is from DFT's curvature along a direction that the optimiser's model gave, so its size is a lower limit. Stiff vibrations are the harmonic ones above 1300 cm⁻¹, of the atoms around the reacting bonds alone. Atoms' moments are Hirshfeld's. A slab's gap and edges are those of the whole thin slab at its k-points, surface states and underside included, so they aren't the material's own. Where a molecule has no bound empty level, its LUMO is a state of its box. The dipole is the whole cell's, and is positive where its positive end is on top.", "in_order": [{"state": "the surface before the step", "is": "a minimum", "energy_eV": 0.0, "lengths_Å": {"V112–H119": 2.93, "C115–H119": 1.09, "V112–N114": 1.83}, "bonded_neighbours_Å": {"V112": "O98 1.82, N114 1.83, N123 1.84, N132 1.90", "N114": "C113 1.45, C115 1.45, V112 1.83", "C115": "H119 1.09, H120 1.10, H121 1.10, N114 1.45", "H119": "C115 1.09"}, "bader_charges_e": {"V112": 1.95, "N114": -1.15, "C115": 0.37, "H119": 0.01}, "moments_muB": {"cell": 1.0, "V112": 1.02}, "gap_eV": {"r²SCAN+rVV10": 2.07, "HSE06-D3(BJ)": 3.86}, "band_edges_from_the_vacuum_eV": {"r²SCAN+rVV10": {"highest_filled": -4.32, "lowest_empty": -2.26}, "HSE06-D3(BJ)": {"highest_filled": -5.67, "lowest_empty": -1.81}}, "dipole_e_Å": 0.54}, {"state": "the path's start", "is": "a minimum", "energy_eV": 0.0, "lengths_Å": {"V112–H119": 2.94, "C115–H119": 1.09, "V112–N114": 1.84}}, {"state": "the saddle", "is": "a saddle", "energy_eV": 2.22, "lengths_Å": {"V112–H119": 1.69, "C115–H119": 2.22, "V112–N114": 2.23}, "angles_deg": {"C115–H119–V112": 88, "N114–V112–H119": 77}, "imaginary_wavenumber_per_cm": 243, "bonded_neighbours_Å": {"V112": "H119 1.69, N132 1.84, N123 1.92, N114 2.23, O98 1.86", "N114": "C115 1.28, C113 1.45, V112 2.23", "C115": "H121 1.08, H120 1.09, N114 1.28", "H119": "V112 1.69"}, "bader_charges_e": {"V112": 1.9, "N114": -1.3, "C115": 0.75, "H119": -0.4}, "moments_muB": {"cell": 1.0, "V112": 1.04}, "gap_eV": {"r²SCAN+rVV10": 1.96, "HSE06-D3(BJ)": 3.78}, "dipole_e_Å": 0.55}, {"state": "the path's end", "is": "a minimum", "energy_eV": 1.55, "lengths_Å": {"V112–H119": 1.66, "C115–H119": 3.52, "V112–N114": 2.17}, "bonded_neighbours_Å": {"V112": "H119 1.66, N132 1.84, N123 1.90, N114 2.17, O98 1.87", "N114": "C115 1.27, C113 1.45, V112 2.17", "C115": "H121 1.09, H120 1.09, N114 1.27", "H119": "V112 1.66"}, "bader_charges_e": {"V112": 1.89, "N114": -1.27, "C115": 0.75, "H119": -0.41}, "moments_muB": {"cell": 1.0, "V112": 1.03}, "gap_eV": {"r²SCAN+rVV10": 1.86, "HSE06-D3(BJ)": 3.74}, "dipole_e_Å": 0.33}, {"state": "the surface after the step", "is": "a minimum", "lengths_Å": {"V112–H119": 1.66}, "stiff_vibrations_per_cm": [1763], "bonded_neighbours_Å": {"V112": "H119 1.66, N132 1.81, N123 1.84, O98 1.83", "H119": "V112 1.66"}, "bader_charges_e": {"V112": 1.85, "H119": -0.44}, "moments_muB": {"cell": 1.0, "V112": 1.05}, "gap_eV": {"r²SCAN+rVV10": 1.9, "HSE06-D3(BJ)": 3.92}, "band_edges_from_the_vacuum_eV": {"r²SCAN+rVV10": {"highest_filled": -4.67, "lowest_empty": -2.77}, "HSE06-D3(BJ)": {"highest_filled": -6.16, "lowest_empty": -2.25}}, "dipole_e_Å": 0.28}, {"state": "the leaving gas", "is": "a molecule of C₂H₅N", "bonded_neighbours_Å": {"N114": "C115 1.26, C113 1.44", "C115": "H121 1.09, H120 1.10, N114 1.26"}, "bader_charges_e": {"N114": -1.21, "C115": 0.78}, "homo_lumo_gap_eV": {"r²SCAN+rVV10": 4.95, "HSE06-D3(BJ)": 6.16}}]}, "structures": {"about": "Positions in Å of the reacting groups and the atoms that hold them, with the vacuum along +z. The slab is periodic in its plane, so two bonded atoms may be printed a cell apart. The minima and saddles are r²SCAN+rVV10's.", "the path's start": "O98 1.27 11.29 13.81; V112 0.96 11.39 15.61; C113 3.03 9.45 16.07; N114 1.86 10.13 16.60; C115 1.59 9.79 17.98; H116 2.93 8.36 16.19; H117 3.95 9.77 16.57; H118 3.12 9.65 15.00; H119 0.70 10.31 18.33; H120 2.43 10.08 18.63; H121 1.44 8.71 18.10; N123 1.50 13.12 16.19; N132 -0.79 11.02 16.00", "the saddle": "O98 1.40 11.18 13.96; V112 0.94 11.33 15.76; C113 2.60 8.63 15.39; N114 1.40 9.16 16.01; C115 1.32 9.08 17.29; H116 2.33 7.77 14.78; H117 3.35 8.34 16.12; H118 3.01 9.38 14.72; H119 1.70 11.27 17.27; H120 2.12 8.64 17.89; H121 0.43 9.41 17.80; N123 1.38 13.16 16.08; N132 -0.87 11.17 16.03", "the path's end": "O98 1.27 11.30 13.87; V112 1.02 11.38 15.72; C113 2.33 8.52 15.80; N114 1.06 9.21 15.63; C115 0.04 8.53 15.31; H116 3.06 8.97 15.13; H117 2.24 7.45 15.57; H118 2.68 8.67 16.82; H119 1.98 10.93 17.00; H120 0.09 7.44 15.20; H121 -0.91 9.03 15.13; N123 1.59 13.14 16.17; N132 -0.71 11.36 16.37"}, "run_times": ["search for the lowest product with the learned potential PET-MAD and D3(BJ), 2 runs (139 to 149 atoms): 901 to 1,135 s each on 16 vCPUs (AMD EPYC).", "first guesses at the step's saddles with the learned potential PET-MAD and D3(BJ), 3 runs (139 to 149 atoms): 419 to 775 s each on 16 vCPUs (AMD EPYC, Intel Xeon).", "relaxations with a learned potential, and not DFT, 2 runs (131 to 139 atoms): 17 to 61 s each on one shared H100.", "checks of the proposed structures with the learned potential PET-MAD and D3(BJ), 4 runs (139 to 149 atoms): 156 to 321 s each on 8 vCPUs (AMD EPYC, Intel Xeon).", "r²SCAN+rVV10 relaxation in our DFT code, with the learned potential PET-MAD choosing the steps, 13 runs (112 to 139 atoms): 32 to 700 s each on 16 vCPUs (AMD EPYC, Intel Xeon).", "r²SCAN+rVV10 single point in our DFT code, with a search for lower electronic states, 16 runs (112 to 139 atoms): 43 to 504 s each on 16 vCPUs (AMD EPYC, Intel Xeon, Intel Xeon 6975P-C, Intel Xeon Platinum 8488C).", "r²SCAN+rVV10 relaxation of a molecule in our DFT code, with the learned potential PET-MAD choosing the steps (37 atoms): 138 s on 16 vCPUs (AMD EPYC).", "r²SCAN+rVV10 single point of a molecule in our DFT code, with a search for lower electronic states (37 atoms): 164 s on 16 vCPUs (Intel Xeon).", "search for the step's paths with the learned potential PET-MAD and D3(BJ), 2 runs (139 atoms): 4,613 to 5,859 s each on 16 vCPUs (AMD EPYC, Intel Xeon).", "searches for saddles and their ends with a learned potential, and not DFT, 6 runs (139 atoms): 11 to 98 s each on one shared H100.", "turning groups about their bonds, with no energies, 2 runs: 3 to 4 s each on 4 vCPUs (AMD EPYC, Intel Xeon).", "r²SCAN+rVV10 search for saddles and their ends in our DFT code, with the learned potential PET-MAD choosing the steps, 2 runs (139 atoms): 7,818 to 20,055 s each on 16 vCPUs (AMD EPYC, Intel Xeon).", "r²SCAN+rVV10 relaxation of a molecule in our DFT code, with the learned potential PET-MAD choosing the steps, 2 runs (8 atoms): 21 to 24 s each on 8 vCPUs (AMD EPYC, Intel Xeon).", "r²SCAN+rVV10 single point of a molecule in our DFT code, with a search for lower electronic states, 2 runs (8 atoms): 40 to 47 s each on 8 vCPUs (AMD EPYC 9755).", "rev-vdW-DF2 single point in our DFT code, with a search for lower electronic states, 3 runs (131 to 139 atoms): 82 to 129 s each on 16 vCPUs (AMD EPYC, AMD EPYC 9755, Intel Xeon 6975P-C).", "RPBE single point in our DFT code, with a search for lower electronic states, 3 runs (131 to 139 atoms): 84 to 161 s each on 16 vCPUs (AMD EPYC 9755, Intel Xeon, Intel Xeon 6975P-C).", "HSE06-D3(BJ) single point in our DFT code, with a search for lower electronic states, 3 runs (131 to 139 atoms): 19 to 20 s each on one H100.", "ωB97M-V single point in our DFT code, with a search for lower electronic states, 3 runs (131 to 139 atoms): 45 to 53 s each on one H100.", "rev-vdW-DF2 single point of a molecule in our DFT code, with a search for lower electronic states, 2 runs (8 atoms): 25 to 29 s each on 8 vCPUs (AMD EPYC, Intel Xeon).", "RPBE single point of a molecule in our DFT code, with a search for lower electronic states, 2 runs (8 atoms): 15 to 17 s each on 8 vCPUs (AMD EPYC 9755, Intel Xeon).", "HSE06-D3(BJ) single point of a molecule in our DFT code, with a search for lower electronic states, 2 runs (8 atoms): 23 to 32 s each on 8 vCPUs (AMD EPYC, Intel Xeon).", "ωB97M-V single point of a molecule in our DFT code, with a search for lower electronic states, 2 runs (8 atoms): 57 to 78 s each on 8 vCPUs (AMD EPYC, Intel Xeon).", "r²SCAN+rVV10 force constants by finite differences in our DFT code, 6 runs (131 to 139 atoms): 564 to 3,591 s each on 16 vCPUs (AMD EPYC, Intel Xeon, Intel Xeon Platinum 8488C).", "r²SCAN+rVV10 force constants by finite differences in our DFT code, 2 runs (8 atoms): 141 to 157 s each on 8 vCPUs (AMD EPYC, Intel Xeon).", "rev-vdW-DF2 single points on 3 structures in our DFT code, with a search for lower electronic states (139 atoms): 515 s on 16 vCPUs (Intel Xeon).", "RPBE single points on 3 structures in our DFT code, with a search for lower electronic states (139 atoms): 970 s on 16 vCPUs (Intel Xeon).", "HSE06-D3(BJ) single points on 3 structures in our DFT code, with a search for lower electronic states (139 atoms): 57 s on one H100.", "ωB97M-V single points on 3 structures in our DFT code, with a search for lower electronic states (139 atoms): 179 s on one H100.", "single points of a molecule or a capped cluster in HSE06-D3(BJ), ωB97M-V, r²SCAN+rVV10, in a triple-zeta basis, in our DFT code, 5 runs (8 to 18 atoms): 8 to 117 s each on 8 vCPUs (AMD EPYC, Intel Xeon).", "CCSD(T) of a molecule or a capped cluster in a triple-zeta basis, with MP2 in a quadruple-zeta one, in our DFT code, 3 runs (18 atoms): 556 to 1,753 s each on 16 vCPUs (AMD EPYC 9755, Intel Xeon, Intel Xeon 6975P-C).", "CCSD(T) of a molecule or a capped cluster in a triple-zeta basis, with MP2 in a quadruple-zeta one, in our DFT code, 2 runs (8 to 10 atoms): 19 to 202 s each on 8 vCPUs (AMD EPYC)."]}